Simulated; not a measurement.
{"formula": "TiRuZn4", "space_group": "F-43m", "property": "electric field gradients and quadrupole couplings", "method": {"name": "r²SCAN", "program": "dft", "known_error": "In our tests on 74 crystals, 83 quadrupole couplings of various elements lay typically 10% from the measured ones, and within 25% four times in five, though small ones can be far off."}, "notes": ["The gradients are for atoms at rest. Vzz is the tensor's principal value of largest size. A coupling is the size of eQVzz/h, for the isotope's tabulated quadrupole moment Q (Stone, IAEA, INDC(NDS)-0833, 2021).", "The remaining notes are on the crystal's structure and ground state.", "In an intermetallic compound, boride, carbide or silicide of a transition metal, the gap in r²SCAN can be too wide as well as too narrow."], "values": {"sites": {"Ti": {"Vzz_1e21_V_per_m2": 0.0}, "Ru": {"Vzz_1e21_V_per_m2": 0.0}, "Zn": {"Vzz_1e21_V_per_m2": -1.6, "asymmetry": 0.0, "Vzz_axis": "along ⟨111⟩", "isotope": "67Zn", "quadrupole_coupling_size_MHz": 4.71, "highest_NQR_line_MHz": 1.41}}}, "structure": {"cell": {"a": 6.878}, "sites": [["Ti", "4a", 0, 0, 0], ["Ru", "4c", 0.25, 0.25, 0.25], ["Zn", "16e", 0.6248, 0.6248, 0.6248]], "relaxed_in": "r²SCAN", "starting_structure": "a calculated one from the Alexandria database"}, "ground_state": {"method": "r²SCAN", "program": "dft", "energy_above_hull_meV_per_atom": 10, "magnetic_order": "none"}, "notes_on_the_results": {"notes": ["Among the atoms of Zn, Vzz lies along 4 different directions."]}, "run_times": {"this_property": ["r²SCAN single point with electric field gradients (6 atoms, 10×10×10 k-mesh): 6 s on 4 vCPUs (AMD EPYC)."]}}